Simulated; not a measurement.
{"formula": "Cu2GaBS4", "space_group": "I-4", "property": "point defect", "of": {"defect": "N on S's site"}, "method": {"name": "r²SCAN supercell at one k-point, searched from several starting structures in PBEsol, corrected for its size, and set against HSE06's band edges", "program": "VASP 6.6.1, with our DFT code for the band edges and the permittivity, and pydefect 0.10.1 for the correction", "known_error": "Twenty-four acceptors' levels were 0.26 eV from measured ones on average, and mostly too deep, and localised holes were up to 0.8 eV too deep; formation energies were 0.5 eV off for Schottky and Frenkel pairs, nearly all in halides, and a like calculation of neutral oxygen vacancies was 0.8 eV off."}, "notes": ["Charges from +1 to −1 were calculated, in a supercell of 48 atoms whose images lie 9.5 Å apart. There, at one mean-value k-point, away from Γ, VASP relaxed ten defect structures with PBEsol, and then, with r²SCAN, the best at each charge that the defect held. A relaxation stops, often at its first step in the second functional, once it is predicted to gain under 4 meV more in the first or 8 meV in the second, and that gain is counted. One that runs out of steps may have up to 50 meV left. The size correction (after Kumagai and Oba) uses a static permittivity of 9.4 to 9.7 by axis.", "N₂ is taken as no richer than at 1000 K and 1 bar, and all else is at 0 K.", "The remaining notes are on the crystal's structure and ground state.", "r²SCAN puts Cu's and Ag's filled d levels too high, so such a compound's gap is typically 0.6 to 1.1 eV too narrow, and can close."], "caution": "Some of these results are doubtful; see the notes after them.", "values": {"host_band_gap_eV": 3.08, "stable_charges": [0, -1], "further_charges_may_be_stable": true, "transition_levels": [{"charges": "0/-1", "above_valence_band_eV": 0.5, "below_conduction_band_eV": 2.58, "kind": "hole localised at the defect"}], "formation_energy_with_fermi_level_at_valence_band_top_eV": {"0": 3.47, "-1": 3.97}, "formation_energy_with_fermi_level_in_mid_gap_eV": 2.43, "growth_for_these_energies": {"favours_the_defect": "most", "chemical_potentials_from_elements_at_0_K_eV": {"N": -2.05, "S": -0.36}, "in_equilibrium_with": ["the phases into which the crystal would decompose, in its place", "solid CuBS₂ from the Materials Project", "solid BN from the Materials Project", "solid Cu₃BS₄ from Alexandria"]}, "unpaired_electrons": {"0": 1, "-1": 0}, "capture_of_a_carrier": {"charge_before": 0, "captures": "electron", "zero_phonon_line_eV": 2.58, "relaxation_energy_eV": 0.16, "mean_phonon_energy_meV": 66, "huang_rhys_factor": null, "classical_barrier_to_nonradiative_capture_eV": 9.47, "emission_peak_if_radiative_eV": 2.42, "emission_width_at_300_K_eV": 0.26}}, "structure": {"cell": {"a": 5.138, "c": 9.851}, "sites": [["Cu", "2a", 0, 0, 0], ["Cu", "2c", 0, 0.5, 0.25], ["Ga", "2b", 0, 0, 0.5], ["B", "2d", 0, 0.5, 0.75], ["S", "8g", 0.2185, 0.2778, 0.8627]], "relaxed_in": "r²SCAN", "starting_structure": "a calculated one from the Open Quantum Materials Database"}, "ground_state": {"method": "r²SCAN", "program": "our DFT code", "energy_above_hull_meV_per_atom": 9, "magnetic_order": "none"}, "notes_on_the_results": {"notes": ["Aligned by the mean electrostatic potential, HSE06's valence-band top lies 0.71 eV below r²SCAN's, and its conduction-band bottom 0.16 eV above r²SCAN's, whose gap is 2.20 eV with the supercell's settings. Unless it is said below, a deep level stays put while those edges move, so its depth changes by that edge's shift.", "At the level (0/−1) the hole is localised on and around one Cu (one with 1 N and 3 S neighbours). Its energy is taken from the orbital that it empties, in the distorted cell with that orbital filled, since r²SCAN would spread it out, and moves with the valence-band top from r²SCAN to HSE06. It isn't known whether the defect can turn positive, since no starting structure put a second hole into the first one's distortion.", "At a charge of −1, it has 1 B at 1.46 Å, 1 Ga at 1.92 Å and 2 Cu at 2.00 Å, where S had 1 B at 1.95 Å, 2 Cu at 2.26 to 2.32 Å and 1 Ga at 2.29 Å. At a charge of 0 the defect has the localised hole. 35% of its orbital is on one Cu, with 26% on another Cu and 9% on one N nearby. The first Cu's bond to N, of 2.01 Å, shortens by 0.01 Å, and its 3 bonds to S, of 2.32 to 2.73 Å, change by between −0.17 and +0.09 Å. The Cu moves 0.19 Å relative to those neighbours.", "These energies put the crystal 9 meV per atom above its competing phases of other formulas, which is within the functional's error, so it is taken as level with them, which narrows the chemical potentials' range or fixes them.", "At a charge of 0 the defect can capture an electron from the conduction-band bottom, which frees 2.58 eV. The atoms then move, by 1.9 amu^½ Å in mass-weighted distance, and give 0.16 eV to phonons, so the emission peaks at 2.42 eV. Of that relaxation, 0.06 eV is the correction for the cell's size, mostly for the ions' polarisation beyond it. The motion and its forces are only those within the cell. By the forces that set off that motion, the phonons' mean energy is 66 meV, and so the Huang–Rhys factor is 2.4. That makes the band 0.24 eV wide at half its height in the cold, and 0.26 eV at 300 K. The two states' parabolas cross 9.5 eV up, which is the classical barrier to capture without light. Any error in HSE06's gap passes into these energies. Stiff modes rule the phonons' mean energy, and far softer ones the atoms' motion, so that Huang–Rhys factor can't be trusted. In our tests in GaN, this method's emission peaks were 0.15 to 0.9 eV too low.", "Only the nearest neighbours are listed, so longer bonds may be left out. HSE06 often makes so wide a gap too narrow, by a few tenths of an eV or, in the widest, by over 2 eV, so levels may lie further from one edge or both than is given, and one just inside the true gap may be missed. The edges' error also passes into the formation energies of charged states, and of those with a shallow or localised carrier."]}, "run_times": {"this_property": ["Our DFT code, r²SCAN single point (8 atoms, 75 k-points): 9 s on 4 vCPUs (AMD EPYC).", "Our DFT code, HSE06 single point with band energies (8 atoms, 75 k-points, bands at 5 k-points): 46 s on 16 vCPUs (AMD EPYC).", "Our DFT code, r²SCAN single point with band energies (8 atoms, 128 k-points, bands at 4 k-points): 9 s on 4 vCPUs (AMD EPYC).", "Our DFT code, r²SCAN DFPT Γ-point phonons, permittivity and Born charges with their ground state (8 atoms, 128 k-points, further k-points of its own for the field's response): 21 s on 16 vCPUs (AMD EPYC).", "pydefect, finite-size charge corrections, 14 runs: 2 to 4 s each on 4 vCPUs (AMD EPYC), summing to 36 s.", "Its runs, timed or not, include those on the perfect crystal, and any on an element, but not those behind its hull of competing phases."]}}